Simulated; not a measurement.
{"material": "amorphous Y₁O₁.₀₉N₀.₂₇ on Si", "family": "amorphous insulators on silicon, germanium and other cubic channels", "design": {"channel": "Si", "host": "Y", "guest": null, "share": 0.2, "nitrogen": 0.2}, "what": "one periodic stack of amorphous Y₁O₁.₀₉N₀.₂₇ and Si(001), with two interfaces", "formula": "Y48N16O64Si88", "method": "A stack is periodic, with two abrupt interfaces on Si(001), and has no native oxide, interlayer or hydrogen. No fixed charge is added. The insulator has just enough extra anions to take the electrons of the faces' cut bonds. The insulator was melted and quenched between the faces by the learned potential PET-MAD, with every mass set to 25 u, under restraints that keep the channel whole, its back bonds free of anions, the anions apart and the film unpolarised. Then r²SCAN relaxed it for up to about eight steps at one k-point, with the channel's inner planes held, and lined up the two sides by the potentials at their atoms. The insulator's edges are medians over 5 cells of the glass alone, which PET-MAD quenched and r²SCAN relaxed. They are from PBE0 with 1/ε∞ of exact exchange, in one snapshot of PET-MAD's zero-point and 300 K vibrations. The channel's edges are HSE06's at r²SCAN's lattice, with the valence edge raised as spin–orbit coupling raises r²SCAN's. The code is our DFT code, but for the channel's lattice and spin–orbit shift and the glass's ε∞, which are VASP's. VASP is version 6.6.1, in our patched build r9 for the channel, and its unpatched build for the permittivity. Stacks and cells of the glass are tested by their structures, with limits of our own, and those that fail are left out of the means. A stack fails if no chain of bonds leads through its insulator, if it holds a molecule of N₂, or if it partly crystallised. A cell of the glass fails for either of the last two reasons, and also counts as partly crystallised if neighbouring cations' bond-order vectors q₆ overlap by over 0.5 on average. One with a bond between two anions is also run in r²SCAN on 2×2×2 k-points, and fails unless it has a gap of at least 0.5 eV there. Any that fail several tests are counted under only one. The method's own check against measurements was made without these tests. In 1 of the 8 stacks that count, the potential bends inside the channel as if that had lost electrons to the film.", "check_against_measurements": {"summary": "This method failed its check, against internal photoemission from one group on 12 channels and photoemission from seven groups on silicon. Between channels, a change in the insulator's conduction edge over the channel's valence edge was 0.68 eV off (root mean square), where 0.5 was allowed and predicting no change gives 0.70. A change of insulator was 0.69 eV off for electrons, against 0.64, and 0.87 for holes, against 0.92. Without silica, both were about twice as far off as predicting no change. Against internal photoemission, the conduction edges of insulators other than silica lay 0.5 eV too low on silicon, on average, and 0.5 eV too high on germanium. Barriers for holes were 0.7 eV too high on average, and Al₂O₃'s and HfO₂'s on silicon 0.9 to 2.3 eV too high. Nine of the alloy channels weren't compared, SiGe among them. The channel's gap, which the barrier for electrons subtracts, is unchecked, as are the density, the permittivity and the bonds.", "properties": {}}, "caveats": ["The potential feels no long-range field, and it sets where the ions near the interface end up, and so the interface's dipole. Melting eight pairs again in r²SCAN moved their mean barriers by up to 0.7 eV, and the standard errors leave that out.", "A stack has a gap if r²SCAN gives it over 0.3 eV at its one k-point. The others are averaged in, and the mean is unsound if they are the majority.", "By our own rule, a cell is partly crystallised if its cations' strongest Bragg peak is over half a perfect crystal's. Glassy ones have 0.15 to 0.4 of it, and some lie between.", "The hybrid's gaps of these glasses can miss those of real films by about 2 eV either way. Silica's is 9.9 eV against a measured 8.9 (Afanas'ev and Stesmans, 2000)."], "against_photoemission": "This very pair wasn't compared. In the check's Y₂O₃ on Si, the insulator's conduction edge over the channel's valence edge is 0.13 eV below the median of 2 series of measurements (whose values span 0.4 eV), and the barrier for holes is 0.14 eV below the median of 2 series of measurements (whose values span 0.8 eV). Nitrogen moves the valence edge, and this design may miss by another amount.", "this_stack": {"electron_barrier_ev": 1.295, "hole_barrier_ev": 1.435, "r2scan_gap_at_one_k_point_ev": 0.058}, "mean_of_all_stacks": {"electron_barrier_ev": 1.19, "hole_barrier_ev": 1.541, "percent_with_a_gap": 87.5}, "stacks_in_the_mean": "8 of 10", "partly_crystallised": false, "strongest_bragg_peak_of_the_cations": 0.294, "mean_atom_of_the_channel_faces": {"bonds_to_insulator_anions": 1.875, "bonds_to_insulator_cations": 0.0, "bonds_along_the_face": 0.125, "share_with_under_four_bonds": 0.062}, "largest_force_left_ev_angstrom": 0.239, "quench_ps": 13.8, "structure_from_learned_potential": {"lattice_angstrom": [[10.88, 0.0, 0.0], [0.0, 10.88, 0.0], [0.0, 0.0, 32.443]], "sites_fractional": [["Si", 0.0512, 0.0276, 0.4264], ["Si", 0.2517, 0.2503, 0.4194], ["Si", 0.0442, 0.5539, 0.4178], ["Si", 0.2567, 0.7511, 0.4138], ["Si", 0.481, 0.9398, 0.4258], ["Si", 0.7228, 0.2561, 0.4275], ["Si", 0.4602, 0.4619, 0.43], ["Si", 0.7568, 0.7666, 0.4174], ["Si", 0.125, 0.3788, 0.379], ["Si", 0.3835, 0.115, 0.3831], ["Si", 0.132, 0.8866, 0.3756], ["Si", 0.38, 0.6133, 0.379], ["Si", 0.6091, 0.3736, 0.3804], ["Si", 0.8725, 0.1251, 0.3873], ["Si", 0.6206, 0.8709, 0.375], ["Si", 0.8824, 0.6343, 0.3766], ["Si", 0.9944, 0.2497, 0.339], ["Si", 0.2583, 0.0064, 0.3352], ["Si", 0.0036, 0.7588, 0.3346], ["Si", 0.2505, 0.4992, 0.3356], ["Si", 0.4981, 0.2439, 0.3371], ["Si", 0.7522, 0.004, 0.3381], ["Si", 0.4979, 0.7421, 0.335], ["Si", 0.7479, 0.4989, 0.3383], ["Si", 0.125, 0.125, 0.2934], ["Si", 0.375, 0.375, 0.2934], ["Si", 0.125, 0.625, 0.2934], ["Si", 0.375, 0.875, 0.2934], ["Si", 0.625, 0.125, 0.2934], ["Si", 0.875, 0.375, 0.2934], ["Si", 0.625, 0.625, 0.2934], ["Si", 0.875, 0.875, 0.2934], ["Si", 0.0, 0.0, 0.2515], ["Si", 0.25, 0.25, 0.2515], ["Si", 0.0, 0.5, 0.2515], ["Si", 0.25, 0.75, 0.2515], ["Si", 0.5, 0.0, 0.2515], ["Si", 0.75, 0.25, 0.2515], ["Si", 0.5, 0.5, 0.2515], ["Si", 0.75, 0.75, 0.2515], ["Si", 0.125, 0.375, 0.2096], ["Si", 0.375, 0.125, 0.2096], ["Si", 0.125, 0.875, 0.2096], ["Si", 0.375, 0.625, 0.2096], ["Si", 0.625, 0.375, 0.2096], ["Si", 0.875, 0.125, 0.2096], ["Si", 0.625, 0.875, 0.2096], ["Si", 0.875, 0.625, 0.2096], ["Si", 0.0, 0.25, 0.1677], ["Si", 0.25, 0.0, 0.1677], ["Si", 0.0, 0.75, 0.1677], ["Si", 0.25, 0.5, 0.1677], ["Si", 0.5, 0.25, 0.1677], ["Si", 0.75, 0.0, 0.1677], ["Si", 0.5, 0.75, 0.1677], ["Si", 0.75, 0.5, 0.1677], ["Si", 0.125, 0.125, 0.1258], ["Si", 0.375, 0.375, 0.1258], ["Si", 0.125, 0.625, 0.1258], ["Si", 0.375, 0.875, 0.1258], ["Si", 0.625, 0.125, 0.1258], ["Si", 0.875, 0.375, 0.1258], ["Si", 0.625, 0.625, 0.1258], ["Si", 0.875, 0.875, 0.1258], ["Si", 0.0012, 0.0013, 0.0849], ["Si", 0.2512, 0.2469, 0.0871], ["Si", 0.9978, 0.5039, 0.0826], ["Si", 0.2504, 0.7497, 0.0819], ["Si", 0.5046, 0.9969, 0.0831], ["Si", 0.75, 0.2521, 0.0833], ["Si", 0.4979, 0.5056, 0.0842], ["Si", 0.7496, 0.7513, 0.0825], ["Si", 0.1401, 0.3816, 0.0465], ["Si", 0.3714, 0.1215, 0.0451], ["Si", 0.1174, 0.8733, 0.0419], ["Si", 0.3836, 0.6328, 0.0384], ["Si", 0.6191, 0.3773, 0.0432], ["Si", 0.89, 0.1379, 0.0433], ["Si", 0.6395, 0.888, 0.0386], ["Si", 0.8692, 0.6242, 0.0387], ["Si", 0.0405, 0.2465, 0.0025], ["Si", 0.2278, 0.0195, 0.002], ["Si", 0.9734, 0.7711, 0.9968], ["Si", 0.3032, 0.4535, 0.0057], ["Si", 0.4591, 0.2799, 0.0071], ["Si", 0.797, 0.0009, 0.9981], ["Si", 0.5307, 0.7474, 0.9959], ["Si", 0.7191, 0.5143, 0.9977], ["O", 0.1841, 0.4697, 0.6148], ["O", 0.1994, 0.4397, 0.7031], ["O", 0.8045, 0.3566, 0.4538], ["O", 0.6143, 0.7147, 0.547], ["Y", 0.9965, 0.7333, 0.4855], ["O", 0.758, 0.0885, 0.9593], ["N", 0.4651, 0.9428, 0.7012], ["O", 0.1356, 0.664, 0.531], ["Y", 0.6602, 0.5412, 0.7725], ["O", 0.1735, 0.9961, 0.5479], ["N", 0.8862, 0.8877, 0.9777], ["O", 0.3835, 0.8472, 0.5419], ["O", 0.8294, 0.5908, 0.8071], ["Y", 0.6093, 0.6695, 0.9057], ["Y", 0.261, 0.2379, 0.8352], ["Y", 0.9683, 0.0646, 0.67], ["Y", 0.1731, 0.8137, 0.5768], ["Y", 0.2537, 0.9897, 0.4852], ["Y", 0.0192, 0.5226, 0.5777], ["Y", 0.2143, 0.8879, 0.8139], ["Y", 0.7963, 0.7501, 0.5746], ["O", 0.2951, 0.6781, 0.7944], ["Y", 0.8384, 0.2895, 0.9234], ["O", 0.8508, 0.9131, 0.5389], ["Y", 0.9249, 0.0539, 0.8229], ["O", 0.7263, 0.1338, 0.6717], ["O", 0.5017, 0.2313, 0.572], ["N", 0.23, 0.7458, 0.7061], ["Y", 0.9839, 0.0589, 0.5563], ["N", 0.963, 0.6537, 0.7189], ["Y", 0.1305, 0.6249, 0.757], ["Y", 0.2828, 0.5974, 0.6603], ["O", 0.3027, 0.7821, 0.6234], ["Y", 0.5046, 0.7443, 0.4929], ["O", 0.5431, 0.9759, 0.6139], ["Y", 0.7646, 0.0101, 0.4821], ["O", 0.0553, 0.7016, 0.9619], ["O", 0.4848, 0.5188, 0.8966], ["O", 0.4806, 0.2283, 0.961], ["Y", 0.7973, 0.9569, 0.906], ["O", 0.0346, 0.4259, 0.7702], ["O", 0.9916, 0.7146, 0.6005], ["Y", 0.3961, 0.0561, 0.57], ["O", 0.6829, 0.7437, 0.6363], ["O", 0.0837, 0.9347, 0.6327], ["Y", 0.3887, 0.38, 0.7251], ["O", 0.5263, 0.7137, 0.847], ["N", 0.7404, 0.4394, 0.7186], ["N", 0.8183, 0.1552, 0.8711], ["O", 0.9063, 0.2031, 0.7762], ["O", 0.0802, 0.3893, 0.5242], ["O", 0.2917, 0.8785, 0.8762], ["O", 0.684, 0.3537, 0.8039], ["Y", 0.8545, 0.7863, 0.7549], ["Y", 0.8878, 0.3901, 0.8165], ["N", 0.1447, 0.1514, 0.4457], ["Y", 0.2722, 0.9461, 0.6699], ["O", 0.901, 0.1496, 0.5044], ["O", 0.1289, 0.0834, 0.8117], ["O", 0.9313, 0.4243, 0.8817], ["Y", 0.4209, 0.763, 0.7409], ["Y", 0.3355, 0.6151, 0.8563], ["O", 0.1329, 0.1326, 0.9911], ["N", 0.5344, 0.4993, 0.4751], ["N", 0.3066, 0.252, 0.77], ["O", 0.6755, 0.6936, 0.452], ["Y", 0.3962, 0.3575, 0.9143], ["Y", 0.1354, 0.8425, 0.918], ["O", 0.057, 0.9359, 0.4684], ["O", 0.1552, 0.0999, 0.7], ["Y", 0.1847, 0.2877, 0.6502], ["O", 0.9432, 0.1682, 0.6086], ["Y", 0.7168, 0.2288, 0.7432], ["N", 0.4192, 0.1803, 0.8734], ["Y", 0.0993, 0.49, 0.9128], ["Y", 0.4429, 0.0828, 0.7545], ["O", 0.8638, 0.6156, 0.53], ["Y", 0.475, 0.2898, 0.5027], ["Y", 0.0029, 0.7698, 0.667], ["O", 0.843, 0.8534, 0.4471], ["O", 0.3785, 0.3395, 0.6565], ["Y", 0.5171, 0.1784, 0.6504], ["O", 0.4874, 0.5633, 0.7218], ["O", 0.3666, 0.434, 0.5371], ["O", 0.2594, 0.4605, 0.9578], ["O", 0.5682, 0.9351, 0.4687], ["N", 0.2435, 0.4193, 0.8709], ["N", 0.8674, 0.9027, 0.6967], ["O", 0.9688, 0.5285, 0.4618], ["Y", 0.4271, 0.0005, 0.9082], ["O", 0.749, 0.4457, 0.9555], ["O", 0.8954, 0.4747, 0.6312], ["Y", 0.6642, 0.925, 0.6742], ["O", 0.5024, 0.8004, 0.9501], ["O", 0.6063, 0.9755, 0.8782], ["O", 0.9844, 0.2697, 0.6857], ["O", 0.0041, 0.3147, 0.9601], ["O", 0.5251, 0.2329, 0.7156], ["O", 0.128, 0.6704, 0.88], ["Y", 0.6378, 0.5501, 0.6674], ["Y", 0.4963, 0.7769, 0.5993], ["N", 0.6255, 0.082, 0.7861], ["O", 0.6253, 0.6299, 0.9844], ["Y", 0.6205, 0.1816, 0.8438], ["O", 0.3757, 0.1223, 0.5063], ["O", 0.6243, 0.3757, 0.6318], ["N", 0.36, 0.8418, 0.4437], ["O", 0.6442, 0.7509, 0.7572], ["O", 0.3141, 0.1174, 0.6287], ["O", 0.8152, 0.8806, 0.8171], ["Y", 0.1038, 0.2316, 0.7505], ["Y", 0.7421, 0.5308, 0.4814], ["O", 0.045, 0.7826, 0.7941], ["Y", 0.4438, 0.4143, 0.5971], ["Y", 0.9275, 0.7249, 0.8501], ["Y", 0.8105, 0.2959, 0.6368], ["O", 0.7853, 0.7528, 0.896], ["O", 0.9927, 0.9163, 0.8793], ["Y", 0.9924, 0.2977, 0.4736], ["Y", 0.6067, 0.878, 0.8155], ["Y", 0.9396, 0.462, 0.7058], ["O", 0.272, 0.9635, 0.9583], ["Y", 0.2272, 0.5013, 0.4987], ["N", 0.3393, 0.3588, 0.4477], ["N", 0.153, 0.6549, 0.4406], ["O", 0.4005, 0.9113, 0.7893], ["O", 0.6459, 0.1817, 0.4632], ["O", 0.4665, 0.5914, 0.6296]]}, "structure_after_r2scan": {"lattice_angstrom": [[10.88, 0.0, 0.0], [0.0, 10.88, 0.0], [0.0, 0.0, 32.443]], "sites_fractional": [["Si", 0.0599, 0.0195, 0.4254], ["Si", 0.2512, 0.247, 0.4185], ["Si", 0.0349, 0.5615, 0.4174], ["Si", 0.2546, 0.7459, 0.4125], ["Si", 0.4786, 0.9342, 0.4246], ["Si", 0.7295, 0.2463, 0.4276], ["Si", 0.4613, 0.4553, 0.4301], ["Si", 0.757, 0.7655, 0.4166], ["Si", 0.1199, 0.3797, 0.38], ["Si", 0.3846, 0.1128, 0.3823], ["Si", 0.1335, 0.8825, 0.3733], ["Si", 0.3817, 0.6067, 0.378], ["Si", 0.614, 0.3688, 0.3805], ["Si", 0.8767, 0.1196, 0.3861], ["Si", 0.6196, 0.8689, 0.3739], ["Si", 0.8793, 0.6366, 0.3738], ["Si", 0.9944, 0.2493, 0.3391], ["Si", 0.259, 0.0061, 0.3348], ["Si", 0.0038, 0.7583, 0.3335], ["Si", 0.2476, 0.4965, 0.3359], ["Si", 0.4986, 0.2435, 0.337], ["Si", 0.752, 0.0025, 0.3379], ["Si", 0.4961, 0.7402, 0.335], ["Si", 0.7469, 0.4975, 0.3379], ["Si", 0.125, 0.125, 0.2934], ["Si", 0.375, 0.375, 0.2934], ["Si", 0.125, 0.625, 0.2934], ["Si", 0.375, 0.875, 0.2934], ["Si", 0.625, 0.125, 0.2934], ["Si", 0.875, 0.375, 0.2934], ["Si", 0.625, 0.625, 0.2934], ["Si", 0.875, 0.875, 0.2934], ["Si", 0.0, 0.0, 0.2515], ["Si", 0.25, 0.25, 0.2515], ["Si", 0.0, 0.5, 0.2515], ["Si", 0.25, 0.75, 0.2515], ["Si", 0.5, 0.0, 0.2515], ["Si", 0.75, 0.25, 0.2515], ["Si", 0.5, 0.5, 0.2515], ["Si", 0.75, 0.75, 0.2515], ["Si", 0.125, 0.375, 0.2096], ["Si", 0.375, 0.125, 0.2096], ["Si", 0.125, 0.875, 0.2096], ["Si", 0.375, 0.625, 0.2096], ["Si", 0.625, 0.375, 0.2096], ["Si", 0.875, 0.125, 0.2096], ["Si", 0.625, 0.875, 0.2096], ["Si", 0.875, 0.625, 0.2096], ["Si", 0.0, 0.25, 0.1677], ["Si", 0.25, 0.0, 0.1677], ["Si", 0.0, 0.75, 0.1677], ["Si", 0.25, 0.5, 0.1677], ["Si", 0.5, 0.25, 0.1677], ["Si", 0.75, 0.0, 0.1677], ["Si", 0.5, 0.75, 0.1677], ["Si", 0.75, 0.5, 0.1677], ["Si", 0.125, 0.125, 0.1258], ["Si", 0.375, 0.375, 0.1258], ["Si", 0.125, 0.625, 0.1258], ["Si", 0.375, 0.875, 0.1258], ["Si", 0.625, 0.125, 0.1258], ["Si", 0.875, 0.375, 0.1258], ["Si", 0.625, 0.625, 0.1258], ["Si", 0.875, 0.875, 0.1258], ["Si", 0.0003, 0.001, 0.0844], ["Si", 0.2512, 0.2455, 0.0861], ["Si", 0.9957, 0.504, 0.0827], ["Si", 0.2495, 0.7503, 0.0817], ["Si", 0.5034, 0.9978, 0.082], ["Si", 0.7482, 0.2535, 0.0829], ["Si", 0.4961, 0.5073, 0.0844], ["Si", 0.749, 0.7511, 0.0823], ["Si", 0.1346, 0.3795, 0.0464], ["Si", 0.3708, 0.1213, 0.0422], ["Si", 0.1156, 0.8714, 0.0411], ["Si", 0.3795, 0.6312, 0.0378], ["Si", 0.6156, 0.3796, 0.0431], ["Si", 0.8855, 0.1361, 0.0428], ["Si", 0.6381, 0.8848, 0.0378], ["Si", 0.8645, 0.6214, 0.0382], ["Si", 0.0353, 0.2444, 0.0022], ["Si", 0.221, 0.0185, 0.0005], ["Si", 0.9709, 0.7654, 0.9968], ["Si", 0.2958, 0.453, 0.0059], ["Si", 0.4556, 0.2877, 0.006], ["Si", 0.7971, 0.9943, 0.9973], ["Si", 0.5268, 0.7442, 0.9956], ["Si", 0.712, 0.5152, 0.9962], ["O", 0.1813, 0.4627, 0.613], ["O", 0.1812, 0.4545, 0.7049], ["O", 0.8152, 0.3442, 0.4537], ["O", 0.6144, 0.7293, 0.5457], ["Y", 0.9787, 0.7399, 0.4896], ["O", 0.7541, 0.0805, 0.9581], ["N", 0.4371, 0.9581, 0.7014], ["O", 0.1249, 0.6595, 0.5295], ["Y", 0.6344, 0.5619, 0.7836], ["O", 0.1684, 0.9929, 0.549], ["N", 0.8888, 0.8841, 0.9756], ["O", 0.369, 0.8362, 0.5362], ["O", 0.8141, 0.5895, 0.8066], ["Y", 0.5824, 0.7, 0.899], ["Y", 0.2399, 0.2371, 0.8385], ["Y", 0.936, 0.0764, 0.6699], ["Y", 0.1641, 0.807, 0.5764], ["Y", 0.2597, 0.9703, 0.4891], ["Y", 0.0131, 0.5161, 0.5764], ["Y", 0.1887, 0.8856, 0.8149], ["Y", 0.7907, 0.7237, 0.58], ["O", 0.271, 0.6818, 0.7925], ["Y", 0.8247, 0.2768, 0.9253], ["O", 0.866, 0.8784, 0.5379], ["Y", 0.8987, 0.0533, 0.8209], ["O", 0.7012, 0.1402, 0.6752], ["O", 0.4794, 0.238, 0.5719], ["N", 0.2004, 0.7608, 0.7032], ["Y", 0.9749, 0.0373, 0.5648], ["N", 0.9417, 0.6529, 0.7157], ["Y", 0.1099, 0.6248, 0.7545], ["Y", 0.2727, 0.605, 0.6627], ["O", 0.2946, 0.8019, 0.6228], ["Y", 0.5055, 0.734, 0.4918], ["O", 0.5238, 0.9822, 0.6137], ["Y", 0.7567, 0.9953, 0.4869], ["O", 0.0483, 0.6912, 0.9613], ["O", 0.4504, 0.5487, 0.8975], ["O", 0.4836, 0.2503, 0.9587], ["Y", 0.7839, 0.9486, 0.9051], ["O", 0.0093, 0.4268, 0.7711], ["O", 0.9966, 0.7055, 0.603], ["Y", 0.3786, 0.0645, 0.5731], ["O", 0.659, 0.7458, 0.6369], ["O", 0.0519, 0.9493, 0.6273], ["Y", 0.3684, 0.3903, 0.7285], ["O", 0.5371, 0.6856, 0.8313], ["N", 0.7012, 0.4495, 0.7215], ["N", 0.7922, 0.1474, 0.8701], ["O", 0.8807, 0.2077, 0.7754], ["O", 0.07, 0.388, 0.5193], ["O", 0.2776, 0.8593, 0.876], ["O", 0.6594, 0.3631, 0.8087], ["Y", 0.836, 0.787, 0.7521], ["Y", 0.8652, 0.3874, 0.8187], ["N", 0.1498, 0.1431, 0.4431], ["Y", 0.251, 0.9592, 0.6694], ["O", 0.8988, 0.1249, 0.5076], ["O", 0.1042, 0.0859, 0.8104], ["O", 0.9186, 0.4101, 0.8822], ["Y", 0.3925, 0.7752, 0.7401], ["Y", 0.3007, 0.6132, 0.8554], ["O", 0.1272, 0.1318, 0.9893], ["N", 0.5361, 0.4961, 0.4738], ["N", 0.2819, 0.2589, 0.7726], ["O", 0.6834, 0.6866, 0.4514], ["Y", 0.3849, 0.3714, 0.914], ["Y", 0.1166, 0.8372, 0.9186], ["O", 0.0653, 0.9255, 0.4657], ["O", 0.1259, 0.1144, 0.6987], ["Y", 0.1652, 0.2973, 0.6556], ["O", 0.8939, 0.1598, 0.6069], ["Y", 0.6884, 0.2365, 0.7435], ["N", 0.4043, 0.1758, 0.8731], ["Y", 0.0795, 0.4859, 0.9154], ["Y", 0.4158, 0.0909, 0.7571], ["O", 0.8561, 0.6042, 0.5313], ["Y", 0.4658, 0.2888, 0.5049], ["Y", 0.9969, 0.7783, 0.6683], ["O", 0.8391, 0.8598, 0.445], ["O", 0.3589, 0.3472, 0.6615], ["Y", 0.4975, 0.1874, 0.6543], ["O", 0.433, 0.5851, 0.7106], ["O", 0.354, 0.4359, 0.5339], ["O", 0.247, 0.4577, 0.958], ["O", 0.5649, 0.9264, 0.467], ["N", 0.2261, 0.4207, 0.8709], ["N", 0.8488, 0.9076, 0.6959], ["O", 0.946, 0.5537, 0.4584], ["Y", 0.409, 0.9912, 0.9075], ["O", 0.7452, 0.4369, 0.9561], ["O", 0.8593, 0.4821, 0.6176], ["Y", 0.641, 0.9255, 0.6776], ["O", 0.4893, 0.8073, 0.9518], ["O", 0.5837, 0.9278, 0.8797], ["O", 0.9542, 0.2885, 0.6801], ["O", 0.9962, 0.3103, 0.9592], ["O", 0.4985, 0.24, 0.7192], ["O", 0.1032, 0.6657, 0.8785], ["Y", 0.6025, 0.5549, 0.6694], ["Y", 0.4861, 0.7827, 0.5973], ["N", 0.6019, 0.087, 0.787], ["O", 0.6207, 0.6302, 0.9803], ["Y", 0.6004, 0.1924, 0.8435], ["O", 0.3725, 0.1168, 0.5061], ["O", 0.5939, 0.3762, 0.6335], ["N", 0.36, 0.8351, 0.4399], ["O", 0.6232, 0.7626, 0.7498], ["O", 0.2923, 0.1314, 0.6291], ["O", 0.7935, 0.8785, 0.8153], ["Y", 0.0833, 0.2303, 0.754], ["Y", 0.7472, 0.5207, 0.4815], ["O", 0.0237, 0.7827, 0.792], ["Y", 0.4056, 0.4148, 0.598], ["Y", 0.9119, 0.723, 0.8488], ["Y", 0.7848, 0.3071, 0.6344], ["O", 0.7732, 0.7453, 0.8959], ["O", 0.9796, 0.9122, 0.8763], ["Y", 0.9915, 0.2659, 0.4763], ["Y", 0.5886, 0.8836, 0.811], ["Y", 0.903, 0.4618, 0.7129], ["O", 0.2558, 0.9628, 0.9553], ["Y", 0.2149, 0.5028, 0.4959], ["N", 0.3403, 0.355, 0.445], ["N", 0.1499, 0.6534, 0.4382], ["O", 0.3745, 0.9166, 0.7901], ["O", 0.6518, 0.1702, 0.4621], ["O", 0.4446, 0.5958, 0.6227]]}, "definitions": "The barrier for holes is the channel's valence edge less the insulator's, and that for electrons is the insulator's conduction edge less the channel's. By our own rule, the glass's valence edge passes over one filled level for every 20 anions, which in oxides usually puts it 0.2 to 0.7 eV under the highest, and with nitrogen can put it further. Its conduction edge passes over up to as many empty levels that are spread over fewer than ten atoms.", "run_times": ["r²SCAN and HSE06 on the channel's crystal in our DFT code (8 atoms): 26 s on 16 vCPUs (Intel Xeon).", "melt, quench and vibrations of the glass with PET-MAD, 6 runs (97 atoms): 2,168 to 2,797 s each on 4 vCPUs (AMD EPYC).", "r²SCAN relaxation of the glass in our DFT code, 6 runs (97 atoms): 116 to 589 s each on 16 vCPUs (AMD EPYC, Intel Xeon).", "levels of the glass in our DFT code, once with HSE06 and twice with dielectric-dependent PBE0, 6 runs (97 atoms): 223 to 347 s each on 16 vCPUs (AMD EPYC).", "melt and quench of the insulator on the channel with PET-MAD, 10 runs (216 atoms): 533 to 1,478 s each on 16 vCPUs (AMD EPYC, Intel Xeon).", "r²SCAN relaxation of the stack in our DFT code, 10 runs (216 atoms): 101 to 338 s each on 16 vCPUs (AMD EPYC, Intel Xeon)."]}